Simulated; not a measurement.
{"formula": "SiS2", "space_group": "P2_1/c", "property": "point defect", "of": {"defect": "interstitial H"}, "method": {"name": "r²SCAN supercell at one k-point, searched from several starting structures in PBEsol, corrected for its size, and set against HSE06's band edges", "program": "VASP 6.6.1, with our DFT code for the band edges and the permittivity, and pydefect 0.10.1 for the correction", "known_error": "Hydrogen's levels were 0.07 eV from measured ones on average in eight semiconductors, though in wide gaps it came out deep where a shallow state is also seen; formation energies were 0.5 eV off for Schottky and Frenkel pairs, nearly all in halides, and a like calculation of neutral oxygen vacancies was 0.8 eV off."}, "notes": ["Charges from +1 to −1 were calculated, in a supercell of 72 atoms whose images lie 10.5 Å apart. There, at one mean-value k-point, away from Γ, VASP relaxed twelve defect structures with PBEsol, and then, with r²SCAN, the best at each charge that the defect held. A relaxation stops, often at its first step in the second functional, once it is predicted to gain under 4 meV more in the first or 8 meV in the second, and that gain is counted. One that runs out of steps may have up to 50 meV left. The size correction (after Kumagai and Oba) uses a static permittivity of 5.5 to 6.4 by axis.", "Only its likeliest places were calculated, so a lower one may have been missed. Only the nearest neighbours are listed, so longer bonds may be left out. HSE06 often makes so wide a gap too narrow, by a few tenths of an eV or, in the widest, by over 2 eV, so levels may lie further from one edge or both than is given, and one just inside the true gap may be missed. The edges' error also passes into the formation energies of charged states, and of those with a shallow or localised carrier.", "The remaining notes are on the crystal's structure and ground state.", "The gap in r²SCAN is typically 20 to 30% too narrow, by our tests."], "caution": "The crystal's structure or ground state is in some doubt; see the notes after the results.", "structure": {"cell": {"a": 7.39, "b": 7.52, "c": 15.081, "beta": 101.89}, "sites": [["Si", "4e", 0.0591, 0.1406, 0.3365], ["Si", "4e", 0.1966, 0.1294, 0.6645], ["Si", "4e", 0.3653, 0.1295, 0.0009], ["S", "4e", 0.0863, 0.611, 0.9036], ["S", "4e", 0.0894, 0.1276, 0.921], ["S", "4e", 0.2242, 0.6228, 0.2308], ["S", "4e", 0.2554, 0.1409, 0.2495], ["S", "4e", 0.4054, 0.1372, 0.5843], ["S", "4e", 0.4143, 0.6184, 0.5713]], "relaxed_in": "r²SCAN", "starting_structure": "a calculated one from the Materials Project"}, "values": {"host_band_gap_eV": 3.86, "stable_charges": [1, -1], "transition_levels": [{"charges": "+1/-1", "above_valence_band_eV": 2.34, "below_conduction_band_eV": 1.52}], "formation_energy_with_fermi_level_at_valence_band_top_eV": {"+1": -0.38, "-1": 4.3}, "formation_energy_with_fermi_level_in_mid_gap_eV": 1.55, "growth_for_these_energies": {"favours_the_defect": "most", "chemical_potentials_from_elements_at_0_K_eV": {"H": -0.71}, "in_equilibrium_with": ["H₂ gas at 1000 K and 1 bar"]}}, "ground_state": {"method": "r²SCAN", "program": "our DFT code", "energy_above_hull_meV_per_atom": 18, "magnetic_order": "none"}, "notes_on_the_results": {"notes": ["Aligned by the mean electrostatic potential, HSE06's valence-band top lies 0.46 eV below r²SCAN's, and its conduction-band bottom 0.20 eV above r²SCAN's, whose gap is 3.20 eV with the supercell's settings. Unless it is said below, a deep level stays put while those edges move, so its depth changes by that edge's shift.", "The level (+1/−1) takes more than one electron at once (negative U), and there the charge 0 lies 0.27 eV higher with its electron self-trapped (and its self-interaction taken out).", "At a charge of +1, it has 1 S at 1.46 Å. At a charge of −1, it has 1 Si at 1.57 Å.", "The following capture's numbers are only for information, and aren't settled, since one of its two states is never stable. At a charge of 0 the defect can capture a hole from the valence-band top, which frees 2.61 eV. The atoms then move, by 6.1 amu^½ Å in mass-weighted distance, and give 1.01 eV to phonons, so the emission peaks at 1.60 eV. Of that relaxation, 0.09 eV is the correction for the cell's size, mostly for the ions' polarisation beyond it. The motion and its forces are only those within the cell. By the forces that set off that motion, the phonons' mean energy is 36 meV, and so the Huang–Rhys factor is 28. That makes the band 0.45 eV wide at half its height in the cold, and 0.58 eV at 300 K. The two states' parabolas cross 0.64 eV up, which is the classical barrier to capture without light. Any error in HSE06's gap passes into these energies. This capture is at the level (+1/0), 2.61 eV above the valence-band top and 1.25 eV below the conduction-band bottom. That isn't among the levels above, since the state at a charge of 0 misses being stable by 0.27 eV where it comes nearest. In that state the electron traps itself. 34% of its orbital is on one Si, with 44% in all on three S nearby. The Si's 4 bonds to S, of 2.12 to 2.17 Å, lengthen by between 0.03 and 0.36 Å. At one S, the angle between its two bonds opens from 108° to 124°. A bond breaks between one H and one S, which part from 1.46 to 2.61 Å.", "With the Fermi level at the valence-band top, the formation energy is 2.23 eV at a charge of 0. By these runs that charge is never stable.", "H₂ is taken as no richer than at 1000 K and 1 bar, and all else is at 0 K. Steam and hydrogen's other gaseous compounds are counted only as solids at 0 K, so in a crystal that hydrogen reduces easily the true formation energy is higher. With the Fermi level less than 0.38 eV above the valence-band top its energy is below zero, so it would form until it had pushed the Fermi level back.", "The remaining notes are on the crystal's structure and ground state.", "The crystal lies 18 meV per atom above another structure of this formula, one built by analogy with a form of GeS₂, in space group P2_1/c too, whose strongest bonds, judged by their lengths, form layers.", "Another structure of this formula, a measured one (COD 1010272) in space group Ibam, whose strongest bonds, judged by their lengths, form chains, lies 16 meV per atom below the crystal."]}, "run_times": {"this_property": ["Our DFT code, r²SCAN single point (36 atoms, 12 k-points): 10 s on 4 vCPUs (AMD EPYC).", "Our DFT code, HSE06 single point with band energies (36 atoms, 9 k-points, bands at 1 k-point): 1.7 min on 32 vCPUs (AMD EPYC).", "Our DFT code, r²SCAN single point with band energies (36 atoms, 24 k-points, bands at 4 k-points): 14 s on 16 vCPUs (AMD EPYC).", "Our DFT code, r²SCAN DFPT Γ-point phonons, permittivity and Born charges with their ground state (36 atoms, 12 k-points, further k-points of its own for the field's response): 2.0 min on 16 vCPUs (AMD EPYC).", "pydefect, finite-size charge corrections, 21 runs: 2 to 4 s each on 4 vCPUs (AMD EPYC), summing to 57 s.", "Its runs, timed or not, include those on the perfect crystal, and any on an element, but not those behind its hull of competing phases."]}}